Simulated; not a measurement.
{"film": "amorphous In–Ga oxide (In:Ga = 3:1)", "defect": "one added H", "series": "Added H atoms in amorphous In–Ga oxide (In:Ga = 3:1), from site to site", "method": "Plane-wave PAW DFT in our DFT code, at the one k-point (¼, ¼, ¼) and at the film's own fixed lattice. r²SCAN found the structures, with the middle of a smooth cutoff at 330 eV in the searches and then at 540 eV. HSE06, DD-PBE0 and HISS are single points at those structures, at 510 eV. DD-PBE0 has 1/ε∞ = 0.255 of exact exchange, by the film's calculated ε∞, and HISS is a double range-separated hybrid. An even number of electrons was relaxed without spin, and then tested for a lower magnetic state in r²SCAN, but in the hybrids only at saddles with a narrow gap. \"HSE06, relaxed\" is no single point, but has each structure converged again in HSE06. At each charge DFT relaxed starting structures about the site, and for a full shell that stayed there a learned potential proposed more. The lowest form at the site was taken, which needn't be the lowest in the cell. Where hops were searched, it then settled, step by step, into any lower minimum that it reaches with its electrons kept, either over less than 0.2 eV or, if that minimum is no hop away, by a way no higher than its lowest hop. Values are for the settled form unless they say otherwise. H was searched throughout one sphere, of radius 3.5 Å about an O, so its forms lie at different places. At +1 it's a hydroxyl. At −1 it was searched as H⁻ on metal, and separately as a hydroxyl beside two electrons that metals trap within 4.2 Å of the H, and a level takes the lower of those in each method unless it says otherwise. That second search mostly began by drawing two metals together as the O between them made way. It had no learned potential, hops or settling, so how fast its form arises is unknown, and charge 0 wasn't started from it. A hop moves an O or H by over 1.5 Å to another site, or changes what an H is bonded to. It keeps any trapped electrons at every minimum and saddle on its way, and in r²SCAN has a barrier back of at least 0.15 eV. Its barrier is r²SCAN's highest saddle over the start, with no zero-point energy or correction for images. Where it has several, those within 0.1 eV of that one were tested too, and some lower ones, as where its prefactor is large. Its rate adds the waiting time over any of them that lengthens the wait by a quarter or more in some method. An untested one may still be the slowest. A rate is along that one way, and counts no time in any minimum but the start. A hop's end may fall further. A single hop may be undone, so these aren't the activation energies of diffusion. Climbing-image nudged elastic bands (NEBs) ran towards the likeliest neighbouring minima. A saddle was sought at each hump, and any that converged was relaxed down both sides, until saddles, or NEBs with no hump, joined the two ends, or a few rounds had run. The lowest hops found are given, with each sort of end in turn. Rates are from harmonic transition-state theory with quantum modes and no thermal expansion, times Skodje and Truhlar's tunnelling factor for a parabolic barrier. A prefactor is one saddle's rate divided by exp(−barrier/kT), so it includes the zero-point energy, which the barrier leaves out. Every method's rate has r²SCAN's prefactor, in which any other mode within 15 cm⁻¹ of zero counts as 15. The modes are the whole cell's, at the lower cutoff. Structures and charges are r²SCAN's. In, Ga and Zn count as bonded to O within 2.65, 2.35 and 2.5 Å, and to H within 2.45, 2.2 and 2.25. A bond to O is broken or made if it passes that by 0.15 Å on both sides. Coordinates are in Å from the O, the vacant site, the H or the middle of two H.", "film's_making": "The film is modelled by 8 cubic, periodic and stoichiometric cells of 180 atoms, with no surface and no hydrogen of their own. A learned potential cooled each from a melt, at 10 K/ps from 1,900 to 700 K, at no pressure. r²SCAN relaxed the cells to zero pressure, though a cube keeps a shear stress of about 1 GPa, and aged them: it put a vacancy (neutral, and +2) or a proton at each O, or a hydride beside each metal atom, relaxed, undid that and relaxed again, and kept any form that was over 0.04 eV lower with no O–O or metal–metal bond. A wider search can still find lower ones. A sputtered or ALD film isn't made so, and its structure may differ.", "known_errors": "At 34 sites r²SCAN's search was repeated with twice the effort and another seed. Of their 50 lowest barriers, 37 stayed within 0.05 eV. The rest moved by a median of 24%, and three several-fold, mostly as the defect began in another form. At the full cutoff and with opposite finite differences, 12 hops' r²SCAN prefactors moved by 0.08 of a decade (root mean square; 20%), but the harmonic approximation itself wasn't tested. Converged again in cells eight times as large, in r²SCAN at the lower cutoff, 61 barriers moved by 0.10 eV (root mean square; 12% of their mean), and most where the defect rearranges the film widely. Nine more had saddles whose filled level lay over r²SCAN's conduction edge or within 0.3 eV of it, and at least four of those ionised. Even with their electrons kept at the defect, the nine fell by 25% on average (17% in HSE06 at those structures), and two by over 75%. At the same structures, 31 r²SCAN barriers differed in VASP by 0.05 eV (root mean square; 6%). Against the RPA at the same structures, 36 barriers of defects with H were on average 12% lower in r²SCAN, and 7 to 8% in HSE06 and DD-PBE0, while HISS's scattered by 12%. For 24 of bare vacancies, the root mean square difference was 5% in HSE06 and DD-PBE0, 10% in r²SCAN and 14% in HISS. ", "lab_check": "We found no measurement of single hops in a film, or of H⁻'s, so only H⁺'s long-range diffusion was tested. For H⁺ in crystalline In₂O₃, HSE06's diffusivity at 450 °C was 6 times the measured one, within our bar of 30 times, but its activation energy was 44% (0.21 eV) too high, which misses our bar of 25%. In amorphous InGaZnO₄, HSE06's diffusivity (a geometric mean of eight cells) was off from four measured ones by a factor of 12 (from the logarithms' root mean square), within the bar of 30, being about 12 times too low at 100 °C and 19 times too high at 400. Its activation energy was 54% (0.44 eV) over the slope through those four, which misses the bar of 25%, and the other methods' were 46 to 68% over. The search was widened after the first comparison, in which HSE06 had a factor of 14 and 61%. The four are from one study, by way of a later paper's figure, of films rich in H whose ratio we took to be 1:1:1, and don't lie on one line: deuterium's slope up to 200 °C is 0.89 eV, and H's from 300 °C is 1.29. In crystalline ZnO, where we set no bar as measured slopes disagree, HSE06's diffusivity at 300 °C was about 85 times two measured ones, which traps may lower. Models of films' anneals and transistors' drift that were built on like calculations have missed their tests against measurements.", "cell": {"atoms": "In54 Ga18 O108", "side_Å": 13.27, "film's_density_g/cm³": 6.51}, "site": "cell 1, site 98, an O that was chosen at random, apart from its cell's others", "charges": [{"charge": "+1", "start": {"hydrogen_is": "a hydroxyl", "hydrogen": [{"nearest_O_Å": 0.969, "next_O_Å": 2.4, "between_those_O_Å": 2.81, "nearest_O's_metals": "In at 2.15 Å (6 O), In at 2.25 Å (6 O), In at 2.49 Å (6 O)", "Bader_charge_e": 0.6}]}, "search": "42 relaxations at neighbouring places, 81 NEBs and 96 saddles", "hops": [{"hop": "the proton moves to another O", "saddles_on_the_way": 2, "at_the_highest": "a rearrangement on the way", "H_moves_Å": [1.33], "film's_change": {"furthest_move": "O by 1.13 Å", "move_over_0.5_Å": "5 O and 2 In", "bonds_broken": "5 In–O", "bonds_made": "5 In–O"}, "saddle": {"its_unstable_mode_moves_most": "O", "hydrogen": [{"nearest_O_Å": 0.974, "next_O_Å": 2.23, "between_those_O_Å": 2.84, "nearest_O's_metals": "Ga at 1.93 Å (4 O), In at 2.34 Å (6 O), In at 2.36 Å (6 O)", "Bader_charge_e": 0.6}], "moving_O's_metals": "In at 2.15 Å (6 O), In at 2.15 Å (6 O), In at 2.18 Å (6 O), In at 2.59 Å (6 O)", "atoms_within_3.5_Å_of_the_moving_O_xyz": "O 0.00 0.00 0.00; In -1.27 0.62 -1.62; In 1.27 -1.34 1.10; In -0.72 1.39 1.52; H 1.27 0.69 -1.69; O -0.41 -0.69 2.39; In -1.79 -1.65 0.87; O -1.11 2.44 -0.46; O 0.88 0.82 -2.57; O -2.81 -0.49 -0.63; O -0.20 -2.91 0.60; O 2.52 -1.99 -0.45", "imaginary_wavenumber_cm⁻¹": 65}, "end": {"hydrogen_is": "a hydroxyl", "hydrogen": [{"nearest_O_Å": 0.97, "next_O_Å": 2.46, "between_those_O_Å": 2.94, "nearest_O's_metals": "Ga at 1.95 Å (4 O), In at 2.33 Å (6 O), In at 2.34 Å (6 O)", "Bader_charge_e": 0.59}]}, "end_over_the_start_eV": {"r²SCAN": 0.07, "HSE06": 0.01, "DD-PBE0": 0.02, "HISS": 0.01, "HSE06, relaxed": 0.02}, "barrier_eV": {"r²SCAN": 0.56, "HSE06": 0.52, "DD-PBE0": 0.52, "HISS": 0.52, "HSE06, relaxed": 0.52}, "barrier's_range_across_methods": {"eV": 0.05, "percent_of_their_mean": 9}, "zero-point_change_eV": 0.01, "other_saddles_that_slow_it": [{"over_r²SCAN's_highest_eV": {"r²SCAN": 0.0, "HSE06": 0.06, "DD-PBE0": 0.07, "HISS": 0.17}, "imaginary_wavenumber_cm⁻¹": 816, "zero-point_change_eV": -0.12, "prefactor_THz": {"100 °C": 330.0, "250 °C": 120.0, "400 °C": 71.0}}], "rates": {"100 °C": {"prefactor_THz": 3.6, "log10_of_the_rate_per_second": {"r²SCAN": 4.9, "HSE06": 5.5, "DD-PBE0": 5.5, "HISS": 5.0, "HSE06, relaxed": 5.6}, "range_in_decades": 0.6, "H's_rate_over_D's": 1.0}, "250 °C": {"prefactor_THz": 4.0, "log10_of_the_rate_per_second": {"r²SCAN": 7.1, "HSE06": 7.6, "DD-PBE0": 7.5, "HISS": 7.2, "HSE06, relaxed": 7.6}, "range_in_decades": 0.4, "H's_rate_over_D's": 1.0}, "400 °C": {"prefactor_THz": 4.1, "log10_of_the_rate_per_second": {"r²SCAN": 8.4, "HSE06": 8.7, "DD-PBE0": 8.7, "HISS": 8.4, "HSE06, relaxed": 8.7}, "range_in_decades": 0.3, "H's_rate_over_D's": 1.1}}, "notes": ["Its rates, and H's over D's (in r²SCAN), count the other saddle given too, while the barrier and the prefactor beside them are those of r²SCAN's highest alone. A height over it is from single points at both saddles, as the search left them, with spin tested only at a narrow gap. Relaxed HSE06 takes HSE06's."]}], "notes": ["The search ended while the defect was still finding lower forms, so few of this one's hops were tried."]}, {"charge": "−1", "start": {"hydrogen_is": "H on metal", "hydrogen": [{"nearest_O_Å": 2.521, "its_metals": "In at 1.81 Å (5 O), In at 2.07 Å (5 O)", "Bader_charge_e": -0.43}]}, "search": "22 relaxations at neighbouring places, 12 NEBs and 16 saddles", "ionising": "It can give electrons to the conduction band, as it becomes a hydroxyl. In r²SCAN the lowest such way found has its top 1.07 eV over the start. That is only an upper bound, and has no rate, since the band lies well over its true edge at this k-point.", "hops": [{"hop": "H moves among the metals", "saddles_on_the_way": 2, "H_moves_Å": [4.04], "film's_change": {"furthest_move": "O by 1.34 Å", "move_over_0.5_Å": "2 O", "bonds_broken": "3 In–O", "bonds_made": "2 In–O"}, "saddle": {"its_unstable_mode_moves_most": "O", "hydrogen": [{"nearest_O_Å": 2.285, "its_metals": "In at 1.87 Å (5 O), Ga at 1.95 Å (4 O), In at 2.28 Å (5 O)", "Bader_charge_e": -0.47}], "moving_O's_metals": "Ga at 1.85 Å (4 O), In at 2.05 Å (4 O), Ga at 2.34 Å (5 O)", "atoms_within_3.5_Å_of_the_moving_O_xyz": "O 0.00 0.00 0.00; Ga 0.88 -1.53 0.56; In -2.02 0.29 0.26; Ga 1.13 1.03 -1.77; H -0.28 -2.44 -0.72; O -0.35 0.46 -2.68; O 2.49 -0.06 -1.17; O 1.90 -0.77 1.93; In -0.97 -1.53 -2.19; O 0.82 2.73 -0.82; O -2.17 2.20 -0.47; O -0.35 -2.71 1.55; O -0.51 2.51 1.92; Ga -0.74 3.12 0.21; In 0.93 0.91 2.96; O -2.91 -0.57 -1.42; O -2.85 -0.96 1.61; O 2.21 -2.66 -0.15", "imaginary_wavenumber_cm⁻¹": 102}, "end": {"hydrogen_is": "H on metal", "hydrogen": [{"nearest_O_Å": 2.343, "its_metals": "Ga at 1.69 Å (4 O), In at 1.80 Å (5 O)", "Bader_charge_e": -0.47}]}, "end_over_the_start_eV": {"r²SCAN": 0.13, "HSE06": 0.06, "DD-PBE0": 0.06, "HISS": 0.02, "HSE06, relaxed": 0.06}, "barrier_eV": {"r²SCAN": 0.56, "HSE06": 0.55, "DD-PBE0": 0.56, "HISS": 0.66, "HSE06, relaxed": 0.55}, "barrier's_range_across_methods": {"eV": 0.11, "percent_of_their_mean": 20}, "zero-point_change_eV": -0.03, "rates": {"100 °C": {"prefactor_THz": 29.0, "log10_of_the_rate_per_second": {"r²SCAN": 5.9, "HSE06": 6.1, "DD-PBE0": 5.9, "HISS": 4.5, "HSE06, relaxed": 6.1}, "range_in_decades": 1.5, "H's_rate_over_D's": 1.0}, "250 °C": {"prefactor_THz": 25.0, "log10_of_the_rate_per_second": {"r²SCAN": 8.0, "HSE06": 8.1, "DD-PBE0": 8.0, "HISS": 7.0, "HSE06, relaxed": 8.1}, "range_in_decades": 1.1, "H's_rate_over_D's": 1.0}, "400 °C": {"prefactor_THz": 23.0, "log10_of_the_rate_per_second": {"r²SCAN": 9.2, "HSE06": 9.3, "DD-PBE0": 9.2, "HISS": 8.4, "HSE06, relaxed": 9.3}, "range_in_decades": 0.9, "H's_rate_over_D's": 1.0}}}, {"hop": "H moves among the metals", "saddles_on_the_way": 1, "H_moves_Å": [2.42], "film's_change": {"furthest_move": "O by 0.69 Å", "move_over_0.5_Å": "3 O", "bonds_broken": "1 In–O", "bonds_made": "1 In–O and 2 Ga–O"}, "saddle": {"its_unstable_mode_moves_most": "H", "hydrogen": [{"nearest_O_Å": 2.362, "its_metals": "In at 2.02 Å (5 O), In at 2.42 Å (5 O)", "Bader_charge_e": -0.43}], "atoms_within_3.5_Å_of_the_moving_H_xyz": "H 0.00 0.00 0.00; In 1.41 -0.38 1.40; O 2.12 -0.95 -0.44; O 0.66 1.70 1.53; In 1.02 2.05 -0.77; O -0.93 1.94 -1.66; O 0.08 -1.52 2.56; O -1.94 -0.70 -2.49; In -1.34 -2.71 1.24; Ga -1.03 0.75 -3.08; In 1.48 -2.62 -1.53; O -2.97 -1.65 0.18; Ga -0.89 2.61 1.99; O -0.12 -3.42 -0.31", "imaginary_wavenumber_cm⁻¹": 481}, "end": {"hydrogen_is": "H on metal", "hydrogen": [{"nearest_O_Å": 2.266, "its_metals": "In at 1.73 Å (4 O)", "Bader_charge_e": -0.34}]}, "end_over_the_start_eV": {"r²SCAN": 0.57, "HSE06": 0.48, "DD-PBE0": 0.48, "HISS": 0.48, "HSE06, relaxed": 0.48}, "barrier_eV": {"r²SCAN": 1.09, "HSE06": 1.09, "DD-PBE0": 1.1, "HISS": 1.2, "HSE06, relaxed": 1.1}, "barrier's_range_across_methods": {"eV": 0.11, "percent_of_their_mean": 10}, "zero-point_change_eV": -0.07, "rates": {"100 °C": {"prefactor_THz": 110.0, "log10_of_the_rate_per_second": {"HSE06": -0.7, "DD-PBE0": -0.8, "HISS": -2.2, "HSE06, relaxed": -0.8}, "range_in_decades": 1.5, "H's_rate_over_D's": 2.0}, "250 °C": {"prefactor_THz": 69.0, "log10_of_the_rate_per_second": {"HSE06": 3.4, "DD-PBE0": 3.3, "HISS": 2.3, "HSE06, relaxed": 3.3}, "range_in_decades": 1.1, "H's_rate_over_D's": 1.7}, "400 °C": {"prefactor_THz": 57.0, "log10_of_the_rate_per_second": {"HSE06": 5.6, "DD-PBE0": 5.6, "HISS": 4.8, "HSE06, relaxed": 5.5}, "range_in_decades": 0.8, "H's_rate_over_D's": 1.5}}, "notes": ["At the saddle, in r²SCAN, the highest filled level lies over the conduction edge or within 0.3 eV of it, so in a larger cell the band may take its electrons."]}]}], "note_on_the_runs": "A run of rough relaxations has up to four, with the time of all and the steps of the longest.", "run_times": ["rough r²SCAN relaxations of a search, in our DFT code, 14 runs (181 atoms): 158 to 581 s each on 8 vCPUs (AMD EPYC).", "rough r²SCAN bands, with their saddles and descents, in our DFT code, 93 runs (181 atoms): 105 to 2,447 s each on 8 vCPUs (AMD EPYC, Intel Xeon).", "rough r²SCAN relaxations of a search, in our DFT code, 4 runs (181 atoms): 289 to 1,771 s each on 4 vCPUs (AMD EPYC, Intel Xeon).", "r²SCAN saddle search and single point, in our DFT code, 4 runs (181 atoms): 262 to 451 s each on 8 vCPUs (AMD EPYC, Intel Xeon).", "single points in HSE06, DD-PBE0, HISS, with the search for lower states, in our DFT code, 2 runs (181 atoms): 40 to 42 s each on one H100.", "HSE06 saddle search and single point, in our DFT code, 2 runs (181 atoms): 37 to 39 s each on one H100.", "r²SCAN relaxation and single point, in our DFT code, 3 runs (181 atoms): 181 to 315 s each on 8 vCPUs (AMD EPYC, Intel Xeon).", "HSE06 relaxation and single point, in our DFT code (181 atoms): 23 s on one H100.", "the whole cell's rough r²SCAN force constants, by finite differences, in our DFT code, 4 runs (181 atoms): 203 to 243 s each on one H100.", "single points in HSE06, DD-PBE0, HISS, with the search for lower states, in our DFT code, 4 runs (181 atoms): 871 to 4,754 s each on 16 vCPUs (AMD EPYC, Intel Xeon).", "HSE06 saddle search and single point, in our DFT code (181 atoms): 1,331 s on 16 vCPUs (AMD EPYC).", "HSE06 relaxation and single point, in our DFT code, 2 runs (181 atoms): 415 to 557 s each on 16 vCPUs (AMD EPYC).", "the whole cell's rough r²SCAN force constants, by finite differences, in our DFT code, 2 runs (181 atoms): 14,961 to 21,243 s each on 4 vCPUs (AMD EPYC).", "single points in r²SCAN, HSE06, DD-PBE0, HISS, with the search for lower states, in our DFT code, 2 runs (181 atoms): 45 to 64 s each on one H100."]}